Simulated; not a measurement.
{"formula": "MoO3", "space_group": "P6_3/m", "property": "point defect", "of": {"defect": "interstitial O"}, "method": {"name": "r²SCAN supercell at one k-point, searched from several starting structures in PBEsol, corrected for its size, and set against HSE06's band edges", "program": "VASP 6.6.1, with our DFT code for the band edges and the permittivity, and pydefect 0.10.1 for the correction"}, "notes": ["Charges from +2 to −2 were calculated, in a supercell of 72 atoms whose images lie 10.7 Å apart. There, at one mean-value k-point, away from Γ, VASP relaxed 19 defect structures with PBEsol, and then, with r²SCAN, the best at each charge that the defect held. A relaxation stops, often at its first step in the second functional, once it is predicted to gain under 4 meV more in the first or 8 meV in the second, and that gain is counted. One that runs out of steps may have up to 50 meV left. The size correction (after Kumagai and Oba) uses a static permittivity of 7.7 to 15.1 by axis.", "Each charge's spin was chosen at a k-point that splits degenerate levels, and in PBEsol unless another came close there, so a higher one may be the true one. Only its likeliest places were calculated, so a lower one may have been missed. Only the nearest neighbours are listed, so longer bonds may be left out.", "The remaining notes are on the crystal's structure and ground state.", "In a wide-gap oxide of Ti, V, Nb, Ta, Mo or W, the gap in r²SCAN is typically 0 to 15% below the measured edge of absorption, by our tests."], "caution": "Some of these results are doubtful; see the notes after them.", "values": {"stable_charges": null, "transition_levels": null, "formation_energy_with_fermi_level_at_valence_band_top_eV": null, "formation_energy_with_fermi_level_in_mid_gap_eV": null}, "structure": {"cell": {"a": 10.745, "c": 3.692}, "sites": [["Mo", "6h", 0.1086, 0.461, 0.25], ["O", "6h", 0.0141, 0.2818, 0.25], ["O", "6h", 0.2153, 0.7155, 0.25], ["O", "6h", 0.5013, 0.422, 0.25]], "relaxed_in": "r²SCAN", "starting_structure": "a calculated one from the Open Quantum Materials Database"}, "ground_state": {"method": "r²SCAN", "program": "our DFT code", "energy_above_hull_meV_per_atom": 45, "magnetic_order": "none"}, "notes_on_the_results": {"notes": ["The band edges are HSE06's, by our DFT code, 4.3 eV apart. Aligned by the mean electrostatic potential, HSE06's valence-band top lies 0.74 eV below r²SCAN's, and its conduction-band bottom 0.42 eV above r²SCAN's, whose gap is 3.16 eV with the supercell's settings. Unless it is said below, a deep level stays put while those edges move, so its depth changes by that edge's shift.", "The defect's levels aren't settled, since at a charge of −2 a run didn't finish or didn't settle.", "The study goes on without counting those runs of the defect, so none of the numbers below is settled. That leaves no calculated state at a charge of −2, though one there may be stable. It may lie far lower, so any formation energy below may be far too high, and any charge beyond those that were calculated is a guess. As the Fermi level rises through the gap, the defect's charge goes from +2 to +1, then 0. (+2/+1) lies 1.74 eV above the valence-band top and 2.58 eV below the conduction-band bottom. (+1/0) lies 2.12 eV above the valence-band top and 2.20 eV below the conduction-band bottom.", "At a charge of 0, it has 1 O at 1.46 Å, and one O atom has moved 0.7 Å away from it. At a charge of +1, with one unpaired electron and 89% of the atoms' spin on two O, it has 1 O at 1.32 Å. At a charge of +2, with two unpaired electrons and 97% of the atoms' spin on two O, it has 1 O at 1.22 Å.", "Formation energy, not settled: 1.11 eV with the Fermi level in mid-gap (−2.75 eV at the valence-band top and 1.11 eV at the conduction-band bottom), with a chemical potential, counted from the element at 0 K, of 0.00 eV for O. By these energies the crystal can't form from O₂ at 1000 K and 1 bar (−1.10 eV for O), so, of the growths that its competing phases allow, the one that needs the least of that gas is taken, whether or not it is the best. Where the energy is below zero, the defect would form until it had moved the Fermi level. These energies put the crystal 11 meV per atom above its competing phases of other formulas, which is within the functional's error, so it is taken as level with them, which narrows the chemical potentials' range or fixes them.", "At a charge of +1 the defect can capture an electron from the conduction-band bottom, which frees 2.20 eV. Its luminescence isn't settled, since its levels aren't, so these numbers are only for information. The atoms then move, by 2.6 amu^½ Å in mass-weighted distance, and give 1.25 eV to phonons, so the emission peaks at 0.95 eV. Of that relaxation, 0.30 eV is the correction for the cell's size, mostly for the ions' polarisation beyond it. The motion and its forces are only those within the cell. By the forces that set off that motion, the phonons' mean energy is 68 meV, and so the Huang–Rhys factor is 18. That makes the band 0.69 eV wide at half its height in the cold, and 0.74 eV at 300 K. The two states' parabolas cross 0.18 eV up, which is the classical barrier to capture without light. Any error in HSE06's gap passes into these energies.", "At a charge of −2 at least one starting structure didn't settle, or rearranged the whole cell, and is left out.", "The remaining notes are on the crystal's structure and ground state.", "The crystal lies 45 meV per atom above another structure of this formula, one from the Materials Project in space group P2_1/c.", "Another structure of this formula, a measured one (COD 9014987) in space group Pnma, lies 17 meV per atom below the crystal."], "on_the_method": {"known_error": "This sort of defect wasn't checked systematically, but donors' levels deeper than 0.1 eV were 0.4 eV from measured ones on average, and anion vacancies' 0.6 eV; formation energies were 0.5 eV off for Schottky and Frenkel pairs, nearly all in halides, and a like calculation of neutral oxygen vacancies was 0.8 eV off."}}, "run_times": {"this_property": ["Our DFT code, r²SCAN single point (24 atoms, 54 k-points): 16 s on 4 vCPUs (Intel Xeon).", "Our DFT code, HSE06 single point with band energies, 2 runs (24 atoms, 20 k-points): 56 s (bands at 1 k-point) and 1.8 min (bands at 2 k-points) on 16 vCPUs (Intel Xeon).", "Our DFT code, r²SCAN single point with band energies (24 atoms, 72 k-points, bands at 4 k-points): 12 s on 4 vCPUs (Intel Xeon).", "Our DFT code, r²SCAN DFPT Γ-point phonons, permittivity and Born charges with their ground state (24 atoms, 54 k-points, further k-points of its own for the field's response): 58 s on 16 vCPUs (AMD EPYC).", "pydefect, finite-size charge corrections, 14 runs: 2 to 4 s each on 4 vCPUs, summing to 32 s.", "Its runs, timed or not, include those on the perfect crystal, and any on an element, but not those behind its hull of competing phases."]}}